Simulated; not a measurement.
{"formula": "CaFe2(HPO4)(PO4)2", "space_group": "P2_1/c", "property": "magnetic ground state among collinear orders", "method": {"name": "r²SCAN+U (U = 2.5 eV on Fe)", "program": "dft", "known_error": "On oxides and halides with a U in our tests, it told rightly whether a magnet has a net moment or is an antiferromagnet in 158 of 184, missed measured ordered moments by 0.3 μB on average, and gave an order to 10 of 11 that really have none. Its competing phases and elements may have used any of our builds. Put on one zero, their energies agreed within 0.13 meV per atom in nine of ten, but about one magnetic run in fifty ended in another state."}, "notes": ["The moments are spins alone, and a site's is that within a sphere whose radius is about 0.4 of its atom's shortest bond.", "A label such as Fe1 counts that element's sites, in the structure's order.", "In our tests on oxides, the gap in r²SCAN with a U missed measured ones by 0.5 eV on average, and was about as often too wide as too narrow."], "caution": "Some of these results are doubtful; see the notes after them.", "values": {"magnetic_order": "antiferromagnetic", "kind_of_order_is_decided_in_this_method": true, "net_moment_μB_per_formula_unit": 0.0, "site_moments_μB": {"Fe1": [4.03, -4.03], "Fe2": [4.01, -4.01], "O1": [0.07, -0.07], "O2": [0.06, -0.06], "O4": [0.08, -0.08], "O5": [0.1, -0.1], "O6": [0.06, -0.06], "O7": [0.06, -0.06], "O8": [0.07, -0.07], "O9": [0.04, -0.04], "O11": [0.07, -0.07]}, "list_of_orders": [{"order": "the ground state's order (spins opposed in all of the Fe1–Fe2 pairs at 3.34 Å, none at 4.63 Å, all of the Fe2–Fe2 pairs at 4.76 Å and all of the Fe1–Fe1 pairs at 5.00 Å)", "energy_meV_per_magnetic_atom": -17.2}, {"order": "spins opposed in all of the Fe1–Fe2 pairs at 3.34 Å, none at 4.63 Å, none of the Fe2–Fe2 pairs at 4.76 Å and all of the Fe1–Fe1 pairs at 5.00 Å", "energy_meV_per_magnetic_atom": -16.3}, {"order": "spins opposed in none of the Fe1–Fe2 pairs at 3.34 Å, all at 4.63 Å, none of the Fe2–Fe2 pairs at 4.76 Å and none of the Fe1–Fe1 pairs at 5.00 Å", "energy_meV_per_magnetic_atom": -15.7}, {"order": "parallel spins", "energy_meV_per_magnetic_atom": 0}]}, "structure": {"cell": {"a": 6.383, "b": 19.835, "c": 9.01, "beta": 133.58}, "sites": [["Ca", "4e", 0.201, 0.0799, 0.0569], ["Fe", "4e", 0.3131, 0.0983, 0.718], ["Fe", "4e", 0.3429, 0.7109, 0.4019], ["H", "4e", 0.3345, 0.0587, 0.4066], ["P", "4e", 0.1394, 0.2469, 0.0861], ["P", "4e", 0.1723, 0.5505, 0.2871], ["P", "4e", 0.3032, 0.6222, 0.8852], ["O", "4e", 0.0049, 0.7007, 0.3698], ["O", "4e", 0.0037, 0.1064, 0.7167], ["O", "4e", 0.045, 0.5222, 0.3673], ["O", "4e", 0.0774, 0.0795, 0.4278], ["O", "4e", 0.0891, 0.7128, 0.109], ["O", "4e", 0.3119, 0.1993, 0.0684], ["O", "4e", 0.3309, 0.6002, 0.736], ["O", "4e", 0.3494, 0.4997, 0.2819], ["O", "4e", 0.3497, 0.2002, 0.7608], ["O", "4e", 0.3969, 0.6072, 0.4362], ["O", "4e", 0.3975, 0.6934, 0.9583], ["O", "4e", 0.5047, 0.5735, 0.0786]], "relaxed_in": "r²SCAN+U (U = 2.5 eV on Fe)", "starting_structure": "a calculated one from the Materials Project"}, "ground_state": {"method": "r²SCAN+U", "program": "dft", "energy_above_hull_meV_per_atom": 0}, "notes_on_the_results": {"notes": ["By their coarse meshes of k-points, the list's energies can be several meV off.", "Spins are opposed in all of the Fe1–Fe2 pairs at 3.34 Å and in none at 4.63 Å. The spins form alternating (1 0 −2) layers, 1.1 to 1.7 Å apart.", "This is the lowest state found from 44 collinear starts. The list's distances and energies, per Fe, are from rougher runs with fewer k-points, on the structure relaxed from parallel spins. With the full k-points, and relaxed only where that promised a gain, this state lies 17.2 meV per Fe below parallel spins. Relaxing this order promised next to no gain, so its structure is the one to which the parallel start relaxed. The list leaves out further states, from −15.3 up."]}}